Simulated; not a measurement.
{"formula": "Sr2RuGaN", "space_group": "P4/mmm", "property": "optical response and colour of a metal", "method": {"name": "r²SCAN", "program": "dft", "known_error": "In our tests on 21 metals, its reflectance near 633 nm missed the measured one by 4 percentage points in the median, but by 19 to 28 in copper, TiN and AuAl₂, and in an earlier test by 38 in VN."}, "notes": ["The spectrum is that of independent particles, without local fields or spin–orbit coupling. The free electrons' damping isn't calculated, but taken as 0.1 eV. The transitions between bands are smeared by 0.1 eV, and their lifetimes, which would smooth peaks and dips, are left out.", "A reflectance is a flat surface's at normal incidence, and the colour is that of its mirror reflection in daylight. They and ε are means over polarisations. The film is free-standing and has that mean ε, and the sunlight is AM1.5G. The sphere is far smaller than the wavelength, and a value for a range is a mean over photon energy. The dip is the lowest clear local minimum from 390 to 750 nm, and its place is only rough.", "The lowest plasmon is taken as the first energy at which ε₁ rises through zero with an ε₂ under 2, or under 5 if that zero is sharp. The strongest peak of energy loss can lie far higher. Over 8 eV ε₁ often grazes zero, so the plasmon can be many eV wide, and another zero could have counted. Its energy hasn't been tested against measurement."], "structure": {"cell": {"a": 5.371, "c": 3.805}, "sites": [["Sr", "2e", 0, 0.5, 0.5], ["Ru", "1a", 0, 0, 0], ["Ga", "1c", 0.5, 0.5, 0], ["N", "1b", 0, 0, 0.5]], "relaxed_in": "r²SCAN", "starting_structure": "a calculated one from the Alexandria database"}, "values": {"unscreened_plasma_energy_of_free_electrons_eV": 4.56, "polarisation_of_plasmon_and_onset": "none, as they are those of the mean ε", "lowest_plasmon_eV": 8.38, "interband_onset_eV": null, "reflectance_percent": {"450 nm": 64, "550 nm": 68, "633 nm": 66, "650 nm": 66}, "permittivity_at_633_nm": {"ε1": -10, "ε2": 13}, "dip_in_reflectance": {"wavelength_nm": 720, "reflectance_percent": 65}, "interband_ε2": {"0.5 eV": 61, "0.75 eV": 38, "1 eV": 36, "1.25 eV": 27, "1.5 eV": 19, "2 eV": 12, "3 eV": 3.2, "5 eV": 4.1}, "plasmonic_quality_−ε1/ε2_at_633_nm": 0.8, "colour_CIELAB": {"L*": 86, "a*": -3, "b*": 3, "C*": 4}, "sunlight_absorbed_by_an_opaque_piece_percent": 33, "daylight_through_a_10_nm_film_percent": 37, "width_of_hyperbolic_range_eV": 0.0, "absorption_of_a_small_sphere_in_water_um2_per_um3": {"400 to 700 nm": 38, "700 to 1350 nm": 5.8}, "mean_interband_ε2_from_800_to_2500_nm": 35}, "ground_state": {"method": "r²SCAN", "program": "dft", "energy_above_hull_meV_per_atom": 118, "magnetic_order": "none"}, "notes_on_the_results": {"notes": ["The free electrons' plasma energy is 4.56 eV (4.5 across c and 4.6 along c). The mean ε₁ first rises through zero at 4.02 eV, but with an ε₂ of 3.6 that is too damped to count as a plasmon. With such a loss a zero counts only if its width is under a fifth of its energy, and this one's width is 2.32 eV. The lowest zero that is sharp, or has little loss, is the plasmon at 8.38 eV.", "Up to 8 eV, the mean ε₂ of the transitions between bands has a local peak of 5.0 at 4.8 eV. It is already over 1 at 0.3 eV, the lowest energy that is looked at, so no onset is given. A clear window, in which it stays under 1 just above the plasmon, is looked for only where the plasmon lies under 5 eV.", "At 633 nm, by axis, ε is −6.1 + 15i across c and −19 + 9.7i along c. Depending on the polarisation, it reflects 58% across c and 82% along c, a contrast of 24 points.", "Between 0.5 and 5 eV, a small sphere of it in water absorbs with its most prominent peak at 3.01 eV, where its cross-section for each volume is 91 μm² per μm³ and ε is −2.6 + 3.0i for the polarisation that absorbs most. The sphere's plasmon needs ε₁ near −3.5 and a small ε₂.", "From 3.35 eV to 4.50 eV, ε₁ is negative for one polarisation and positive for another, and that is the widest of several such stretches. But to count as hyperbolic it has to be larger in size than ε₂ in both, and no such range is 0.05 eV wide. Within that stretch it comes nearest at 4.12 eV, where ε is 0.97 + 4.1i across c and −1.2 + 2.9i along c."]}, "run_times": {"this_property": ["r²SCAN single point with independent-particle optics (5 atoms, 512 k-points, 76 bands, k·p interpolation between the k-points): 87 s on 4 vCPUs (Intel Xeon)."]}}